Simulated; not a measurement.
{"formula": "AgSb(SO4)2", "space_group": "R-3", "property": "Mössbauer parameters", "of": {"nucleus": "121Sb"}, "method": {"name": "r²SCAN", "program": "dft", "known_error": "In our tests its isomer shifts missed 16 measured ones by 0.5 mm/s on average, and its quadrupole couplings missed 83 measured ones of various elements, three of them Sb's, by 10% in the median."}, "notes": ["The parameters are for atoms at rest. Velocities are for the γ ray of 37.13 keV. The coupling is eQVzz, for the ground level's tabulated quadrupole moment Q of −543 mb (Stone, IAEA, INDC(NDS)-0833, 2021).", "The isomer shift is against InSb, from the density at the nucleus by a straight line that is fitted to the measured shifts of 16 sites. In our tests that line put InSb itself at +0.47 mm/s, and not at zero. How well it ranks similar crystals hasn't been tested.", "Spin–orbit coupling is left out, which can move the gradients at and beside Sb. In our tests it moved some heavy elements' by next to nothing, and Bi's in Bi₂Se₃ by over half.", "The remaining notes are on the crystal's structure and ground state.", "r²SCAN puts Cu's and Ag's filled d levels too high, so such a compound's gap is typically 0.8 to 1.5 eV too narrow, and can close."], "structure": {"cell": {"a": 4.975, "c": 21.549}, "sites": [["Ag", "3a", 0, 0, 0], ["Sb", "3b", 0, 0, 0.5], ["S", "6c", 0, 0, 0.2548], ["O", "6c", 0, 0, 0.3219], ["O", "18f", 0.017, 0.2899, 0.7699]], "relaxed_in": "r²SCAN", "starting_structure": "a calculated one from the Alexandria database"}, "values": {"sites": {"Sb": {"isomer_shift_mm_per_s": -12.95, "quadrupole_coupling_mm_per_s": 0.45, "Vzz_1e21_V_per_m2": -1.02, "asymmetry": 0, "Vzz_axis": "along c"}}}, "ground_state": {"method": "r²SCAN", "program": "dft", "energy_above_hull_meV_per_atom": 52, "magnetic_order": "none"}, "notes_on_the_results": {"notes": ["By Löwdin's projections, Sb's valence shell holds 1.95 s and 1.41 p electrons, of which the p orbital along the axis of Vzz holds 0.48 electrons, and the two across it 0.47 each on average. These counts move charge from anions to cations, so they compare only between sites with like neighbours, and to about 0.03 electron. In our tests an imbalance of under 0.2 electron followed the gradient poorly. In a few test crystals an s electron was worth about −19 mm/s of shift, and a p electron +1."]}, "run_times": {"this_property": ["r²SCAN single point with electric field gradients (12 atoms, 256 k-points): 10 s on 4 vCPUs (AMD EPYC).", "r²SCAN single point (12 atoms, 256 k-points): 11 s on 4 vCPUs (AMD EPYC).", "Together these used 84 vCPU-seconds."]}}